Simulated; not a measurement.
{"formula": "LaNb3O9", "space_group": "C2/m", "property": "effective masses", "method": {"name": "r²SCAN without spin–orbit coupling or phonons, as the bare bands' conductivity masses, averaged over each edge's carriers at 300 K", "program": "The DFT code and BoltzTraP2 26.3.1", "known_error": "In our tests against HSE06 with spin–orbit coupling, r²SCAN's mean masses were 8% off for the electrons of 12 semiconductors and 13% off for the holes of nine, which were mostly too light."}, "notes": ["A carrier's mass is the harmonic mean over directions.", "The distance to the next band is the least at one k-point, among the states within 0.1 eV of the edge.", "The calculated cell is nearly 3 copies of a smaller one. That folds the bands, so the next band can be the same one, brought from another wavevector.", "The remaining notes are on the crystal's structure and ground state.", "The gap in r²SCAN is typically 20 to 30% too narrow, by our tests."], "caution": "The crystal's structure or ground state is in some doubt; see the notes after the results.", "values": {"electron_mass_mₑ": 0.6, "electron_masses_by_direction_mₑ": {"along b": 0.4, "along a": 0.42, "normal to the ab plane": 7.2}, "electron_density_of_states_mass_mₑ": 0.92, "effective_density_of_conduction_states_at_300_K_per_cm3": 2.2e+19, "distance_to_the_next_conduction_band_eV": 0.03, "hole_mass_mₑ": 2.4, "hole_masses_by_direction_mₑ": {"at 6° from the normal to the ab plane": 1.9, "along b": 2.6, "at 6° from a": 3.0}, "hole_density_of_states_mass_mₑ": 3.5, "effective_density_of_valence_states_at_300_K_per_cm3": 1.6e+20, "distance_to_the_next_valence_band_eV": 0.05}, "structure": {"cell": {"a": 16.696, "b": 5.537, "c": 9.747, "beta": 125.32}, "sites": [["La", "4i", 0.1696, 0, 0.0002], ["Nb", "4i", 0.0885, 0, 0.2489], ["Nb", "4i", 0.2413, 0, 0.7294], ["Nb", "4i", 0.4287, 0, 0.2601], ["O", "2a", 0, 0, 0], ["O", "2d", 0, 0.5, 0.5], ["O", "4i", 0.166, 0, 0.4947], ["O", "4i", 0.324, 0, 0.0041], ["O", "8j", 0.0093, 0.2386, 0.7678], ["O", "8j", 0.1641, 0.2432, 0.2298], ["O", "8j", 0.1734, 0.2488, 0.7681]], "relaxed_in": "r²SCAN", "starting_structure": "a calculated one from the Materials Project"}, "ground_state": {"method": "r²SCAN", "program": "dft", "energy_above_hull_meV_per_atom": 26, "magnetic_order": "none"}, "notes_on_the_results": {"notes": ["The remaining notes are on the crystal's structure and ground state.", "The crystal lies 26 meV per atom above another structure of this formula, one from Alexandria in space group P2_1/m."]}, "run_times": {"this_property": ["r²SCAN single point with band energies, 6 runs (26 atoms, 36 k-points): from 12 s (bands at 40 k-points) to 39 s (bands at 286 k-points) on 16 vCPUs, summing to 3.0 min.", "BoltzTraP2, band interpolation and Boltzmann transport (26 atoms, 8 bands, 676 irreducible k-points): 28 s on 4 vCPUs (AMD EPYC).", "Together these used 50 vCPU-minutes."]}}